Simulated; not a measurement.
{"formula": "Ca2PdGe3", "space_group": "Fmmm", "property": "optical response and colour of a metal", "method": {"name": "r²SCAN", "program": "dft", "known_error": "In our tests on 21 metals, its reflectance near 633 nm missed the measured one by 4 percentage points in the median, but by 19 to 28 in copper, TiN and AuAl₂, and in an earlier test by 38 in VN."}, "notes": ["The spectrum is that of independent particles, without local fields or spin–orbit coupling. The free electrons' damping isn't calculated, but taken as 0.1 eV. The transitions between bands are smeared by 0.1 eV, and their lifetimes, which would smooth peaks and dips, are left out.", "A reflectance is a flat surface's at normal incidence, and the colour is that of its mirror reflection in daylight. They and ε are means over polarisations. The film is free-standing and has that mean ε, and the sunlight is AM1.5G. The sphere is far smaller than the wavelength, and a value for a range is a mean over photon energy. The dip is the lowest clear local minimum from 390 to 750 nm, and its place is only rough.", "The lowest plasmon is taken as the first energy at which ε₁ rises through zero with an ε₂ under 2, or under 5 if that zero is sharp. The strongest peak of energy loss can lie far higher. Over 8 eV ε₁ often grazes zero, so the plasmon can be many eV wide, and another zero could have counted. Its energy hasn't been tested against measurement."], "values": {"unscreened_plasma_energy_of_free_electrons_eV": 3.3, "least_unscreened_plasma_energy_over_polarisations_eV": 2.5, "polarisation_of_plasmon_and_onset": "along c", "lowest_plasmon_eV": 13.88, "interband_onset_eV": null, "reflectance_percent": {"450 nm": 43, "550 nm": 44, "633 nm": 41, "650 nm": 41}, "permittivity_at_633_nm": {"ε1": 9.8, "ε2": 14}, "dip_in_reflectance": {"wavelength_nm": 430, "reflectance_percent": 42}, "interband_ε2": {"0.5 eV": 38, "0.75 eV": 23, "1 eV": 10, "1.25 eV": 8.6, "1.5 eV": 8.4, "2 eV": 15, "3 eV": 12, "5 eV": 6.4}, "colour_CIELAB": {"L*": 72, "a*": -4, "b*": 0, "C*": 4}, "sunlight_absorbed_by_an_opaque_piece_percent": 55, "daylight_through_a_10_nm_film_percent": 27, "width_of_hyperbolic_range_eV": 0.0, "absorption_of_a_small_sphere_in_water_um2_per_um3": {"400 to 700 nm": 13, "700 to 1350 nm": 8.4}, "mean_interband_ε2_from_800_to_2500_nm": 16}, "structure": {"cell": {"a": 8.498, "b": 8.467, "c": 14.672}, "sites": [["Ca", "8f", 0.25, 0.25, 0.25], ["Ca", "8g", 0.2448, 0, 0], ["Pd", "8i", 0, 0, 0.1673], ["Ge", "8i", 0, 0, 0.3331], ["Ge", "16m", 0, 0.2496, 0.0835]], "relaxed_in": "r²SCAN", "starting_structure": "a calculated one from the Alexandria database"}, "ground_state": {"method": "r²SCAN", "program": "dft", "energy_above_hull_meV_per_atom": 16, "magnetic_order": "none"}, "notes_on_the_results": {"notes": ["The free electrons' plasma energy is 3.30 eV (2.5 along a, 3.5 along b and 3.8 along c). The plasmon is given for light polarised along c, where the crystal conducts best. That polarisation's ε₁ first rises through zero at 1.24 eV, but with an ε₂ of 10 that is too damped to count as a plasmon. The lowest zero that is sharp, or has little loss, is the plasmon at 13.88 eV.", "Up to 8 eV, the mean ε₂ of the transitions between bands has a local peak of 17 at 2.4 eV. For light polarised along c, the ε₂ of the transitions between bands is already over 1 at 0.3 eV, the lowest energy that is looked at, so no onset is given. A clear window, in which it stays under 1 just above the plasmon, is looked for only where the plasmon lies under 5 eV.", "At 633 nm, by axis, ε is 5.0 + 7.2i along a, 10 + 17i along b and 14 + 18i along c. Depending on the polarisation, it reflects 30% along a, 46% along b and 47% along c, a contrast of 17 points.", "Between 0.5 and 5 eV, a small sphere of it in water absorbs with its most prominent peak at 1.20 eV, where its cross-section for each volume is 10 μm² per μm³ and ε is −1.2 + 10i for the polarisation that absorbs most. By 5 eV that cross-section has risen further, to 66. The sphere's plasmon needs ε₁ near −3.5 and a small ε₂.", "From 2.46 eV to 7.09 eV, ε₁ is negative for one polarisation and positive for another, and that is the widest of several such stretches. But to count as hyperbolic it has to be larger in size than ε₂ in both, and no such range is 0.05 eV wide. Within that stretch it comes nearest at 4.80 eV, where ε is 2.5 + 5.3i along a, −3.1 + 6.1i along b and −2.2 + 7.1i along c.", "The remaining notes are on the crystal's structure and ground state.", "The crystal lies 16 meV per atom above another structure of this formula, in space group P6/mmm."]}, "run_times": {"this_property": ["r²SCAN single point with independent-particle optics (12 atoms, 243 k-points, 186 bands, k·p interpolation between the k-points): 5.5 min on 4 vCPUs (Intel Xeon)."]}}